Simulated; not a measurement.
{"formula": "Sr3Zn2Ge2", "space_group": "C2/m", "property": "electric field gradients and quadrupole couplings", "method": {"name": "r²SCAN", "program": "dft", "known_error": "In our tests on 74 crystals, 83 quadrupole couplings of various elements lay typically 10% from the measured ones, and within 25% four times in five, though small ones can be far off."}, "notes": ["The gradients are for atoms at rest. Vzz is the tensor's principal value of largest size. A coupling is the size of eQVzz/h, for the isotope's tabulated quadrupole moment Q (Stone, IAEA, INDC(NDS)-0833, 2021). A site's number counts its element's sites in the structure's order."], "caution": "Some of these results are doubtful; see the notes after them.", "values": {"sites": {"Sr1": {"Vzz_1e21_V_per_m2": -2.55, "asymmetry": 0.46, "isotope": "87Sr", "quadrupole_coupling_size_MHz": 18.8, "highest_NQR_line_MHz": 3.08}, "Sr2": {"Vzz_1e21_V_per_m2": -2.03, "asymmetry": 0.72, "isotope": "87Sr", "quadrupole_coupling_size_MHz": 15.0, "highest_NQR_line_MHz": 2.39}, "Zn": {"Vzz_1e21_V_per_m2": 10.4, "asymmetry": 0.29, "Vzz_axis": "at 85° to its shortest bond (to Ge)", "isotope": "67Zn", "quadrupole_coupling_size_MHz": 30.6, "highest_NQR_line_MHz": 9.03}, "Ge": {"Vzz_1e21_V_per_m2": 13.3, "asymmetry": 0.33, "isotope": "73Ge", "quadrupole_coupling_size_MHz": 63.0, "highest_NQR_line_MHz": 10.4}}}, "structure": {"cell": {"a": 11.484, "b": 4.723, "c": 7.542, "beta": 111.15}, "sites": [["Sr", "2a", 0, 0, 0], ["Sr", "4i", 0.1707, 0, 0.624], ["Zn", "4i", 0.307, 0, 0.0714], ["Ge", "4i", 0.4758, 0, 0.6634]], "relaxed_in": "r²SCAN", "starting_structure": "a calculated one from the Alexandria database"}, "ground_state": {"method": "r²SCAN", "program": "dft", "energy_above_hull_meV_per_atom": 86, "magnetic_order": "none"}, "notes_on_the_results": {"notes": ["At Sr1, Sr2 and Ge, a coarser mesh of k-points may change the gradient by up to a quarter, or by 0.04 × 10²¹ V/m² where it is small."]}, "run_times": {"this_property": ["r²SCAN single point with electric field gradients, 2 runs (7 atoms): 16 s (972 k-points) and 27 s (2,112 k-points) on 16 vCPUs (AMD EPYC)."]}}